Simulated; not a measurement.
{"material": "AlN with Y on 16.7% of the cation sites, with the dopants filling adjacent basal planes in turn, stress-free", "series": ["AlN with 8 Y on cation sites, in a cell of 48 formula units, stress-free: the dopants' arrangement changes", "AlN with 8 X on cation sites, in a cell of 48 formula units, with the dopants filling adjacent basal planes in turn, stress-free: the element X changes", "AlN with n Y on cation sites, in a cell of 48 formula units, with the dopants filling adjacent basal planes in turn, stress-free: the number n changes"], "method": "Plane-wave PAW DFT in our DFT code, with static nuclei, in a neutral periodic cell of 48 formula units, Al40Y8N48. Structures were searched with the learned potential PET-MAD, which also proposed the steps, and relaxed on r²SCAN+rVV10's forces at the k-point (¼, ¼, ¼). Values in r²SCAN, PBEsol and LDA are each relaxed again in that functional, on its own lattice, and HSE06's are single points on the r²SCAN+rVV10 structures. Energies, gaps and charges are taken on four k-points that include Γ, after a search for lower electronic states, which also tries spin in the main method, and in the others if the gap is narrow. A gap is between the last filled and the first empty level there, a defect's included. The smooth cutoff is centred at 570 eV, or 510 eV in HSE06. The cell's size and c/a are free, and it keeps its hexagonal shape. Coordinations are Hoppe's effective ones, with their weighted bond lengths. The dopants' and vacancies' sites aren't searched again in the reversed state, so it can differ in energy. Uniform reversal is a climbing elastic band on which the columns of atoms along c are held in step. The atoms are otherwise free. A barrier is its top over the starting state. That top wasn't tested for a second unstable direction, so a lower way may lie beside it. The polarisation is half the charge that a reversal moves along c, by Berry phases. Those phases, and the images' and the reversed state's energies, are at (¼, ¼, ¼). The steepest slope is the field along c at which the band's own path would run downhill throughout. Nothing is relaxed in a field, so it only estimates the intrinsic coercive field. Real films switch by nuclei and moving walls, at lower fields. The free path holds no atoms, and its barrier depends on the cell's size. It was searched with PET-MAD, on which its way between the saddles rests. The other methods have only the saddle that is highest in the main one.", "known_errors": ["The checks against measurements give mean differences, for r²SCAN+rVV10 unless another method is named. Our marks were set beforehand. A value's is in brackets, and changes between compositions or stresses have to be within 50% of their size, with 80% going the right way.", "The polarisation, against the remanent one of AlScN, AlBN, AlYN, AlGdN, GaScN and ZnMgO films: 7% off on 15 values (mark 10%); the changes are 37% off; 6 of 6 go the right way. This met our marks.", "The steepest slope of a uniform reversal's energy against its polarisation, in stress-free cells, against alloy films' coercive fields: 4.0 times as large on 9 values (mark 50%). This missed our marks. In clamped AlScN it's 6 times. Films switch by nuclei and moving walls.", "That slope's relative changes, against those of coercive fields: the changes are 39% off; 12 of 14 go the right way. This met our marks.", "Barriers have no measured values. Other dopants weren't checked, nor the effects of vacancies.", "VASP's r²SCAN+rVV10 differs by 1% on 6 barriers (of 228 meV per formula unit on average).", "In undoped crystals, on 24 barriers (of 409 meV per formula unit on average), the differences from the RPA are 3% for r²SCAN+rVV10, 4% for r²SCAN, 8% for PBEsol, 4% for LDA and 2% for HSE06.", "The free path is searched twice, the second time harder, and the lower sound one is kept. ", "Our DFT code warns that the Berry phases' mesh is coarse, but 2×2×4 k-points changed 7 polarisations by 0.2% at most.", "Another quasi-random arrangement of the dopants changed 12 uniform barriers by 4% on average, and 19 meV per formula unit at most."], "starting_state": {"r²SCAN+rVV10": {"a_A": 3.205, "c_A": 5.171, "c_over_a": 1.614, "mean_u": 0.3801, "least_and_most_buckling_of_a_column_A": [0.48, 0.72], "volume_per_cation_site_A3": 23.0, "by_element": {"Al": {"coordination": 4.0, "bond_A": 1.915, "bader_charge_e": 2.49}, "Y": {"coordination": 3.9, "bond_A": 2.148, "bader_charge_e": 1.89}, "N": {"coordination": 3.8, "bond_A": 1.934, "bader_charge_e": -2.39}}}, "gap_eV": {"r²SCAN+rVV10": 3.29, "HSE06": 4.01}}, "uniform_reversal": {"by the layered hexagonal structure": {"motion": "Each buckled layer flattens, and buckles the other way.", "barrier_meV_per_formula_unit": {"r²SCAN+rVV10": 238.6, "r²SCAN": 247.0, "PBEsol": 194.4, "LDA": 196.7, "HSE06": 227.3}, "polarisation_uC_per_cm2": {"r²SCAN+rVV10": 125.1, "r²SCAN": 124.8, "PBEsol": 123.7, "LDA": 125.7}, "steepest_slope_as_a_field_there_and_back_MV_per_cm": {"r²SCAN+rVV10": [30.2, 30.1], "r²SCAN": [30.8, 30.8], "PBEsol": [25.7, 25.8], "LDA": [26.3, 26.3]}, "reversed_state's_energy_meV_per_formula_unit": {"r²SCAN+rVV10": -0.1, "r²SCAN": -0.1, "PBEsol": -0.1, "LDA": -0.1}, "r²SCAN+rVV10": {"anions'_mean_travel_against_the_cations_A": 1.24, "effective_charge_of_an_anion_over_that_travel_e": -2.9, "images": {"charge_switched_uC_per_cm2": [0.0, 7.1, 18.0, 34.2, 57.0, 87.0, 125.7, 164.1, 193.8, 216.4, 232.5, 243.1, 250.3], "energy_meV_per_formula_unit": [0.0, 17.6, 63.8, 128.9, 192.6, 231.3, 238.2, 230.8, 191.4, 127.6, 63.1, 17.7, -0.1], "largest_force_left_eV_per_A": 0.06}}, "top": {"r²SCAN+rVV10": {"a_A": 3.449, "c_A": 4.282, "c_over_a": 1.241, "mean_u": 0.5005, "least_and_most_buckling_of_a_column_A": [0.0, 0.0], "volume_per_cation_site_A3": 22.06, "by_element": {"Al": {"coordination": 4.5, "bond_A": 1.983, "bader_charge_e": 2.5}, "Y": {"coordination": 4.6, "bond_A": 2.154, "bader_charge_e": 1.95}, "N": {"coordination": 4.4, "bond_A": 2.0, "bader_charge_e": -2.41}}}, "gap_eV": {"r²SCAN+rVV10": 2.87, "HSE06": 3.64}}}}, "lowest_free_path_found": {"search": "PET-MAD relaxed 10 paths, towards 1 reversed state. The one that was kept, by its r²SCAN+rVV10 top, began as the route by the layered hexagonal structure, taken by single columns. It has 20 high summits in PET-MAD, of which r²SCAN+rVV10 refined 1.", "barrier_meV_per_formula_unit": {"r²SCAN+rVV10": 53.3, "r²SCAN": 50.7, "PBEsol": 52.2, "LDA": 54.4, "HSE06": 49.9}, "r²SCAN+rVV10": {"barrier_eV_per_cell": 2.56, "barrier_over_the_lowest_uniform_one": 0.22, "columns_at_the_top": {"under a fifth of the way": 3, "on their way": 1, "over four fifths of the way": 20}}, "top": {"r²SCAN+rVV10": {"a_A": 3.206, "c_A": 5.233, "c_over_a": 1.633, "mean_u": 0.5878, "least_and_most_buckling_of_a_column_A": [-0.75, 0.74], "volume_per_cation_site_A3": 23.28, "by_element": {"Al": {"coordination": 3.9, "bond_A": 1.911, "bader_charge_e": 2.49}, "Y": {"coordination": 3.8, "bond_A": 2.154, "bader_charge_e": 1.9}, "N": {"coordination": 3.7, "bond_A": 1.93, "bader_charge_e": -2.39}}}, "gap_eV": {"r²SCAN+rVV10": 3.29, "HSE06": 4.03}}}, "changes": {"from": "AlN with Y on 16.7% of the cation sites, stress-free", "the barrier to uniform reversal by the layered hexagonal structure, in meV per formula unit": {"r²SCAN+rVV10": 1.2, "r²SCAN": 1.1, "PBEsol": 3.3, "LDA": 4.6, "HSE06": -2.8, "methods_agree_on_the_sign": "no"}, "the barrier on the lowest free path found, in meV per formula unit": {"r²SCAN+rVV10": -9.4, "r²SCAN": -9.3, "PBEsol": -8.6, "LDA": -8.7, "HSE06": -9.3, "methods_agree_on_the_sign": "yes"}, "the polarisation that reverses by the layered hexagonal structure, in μC/cm²": {"r²SCAN+rVV10": 5.1, "r²SCAN": 4.9, "PBEsol": 4.8, "LDA": 5.1, "methods_agree_on_the_sign": "yes"}}, "r²SCAN+rVV10_structure_at_the_top_by_the_layered_hexagonal_structure": {"cell_A": [[10.347, 0.0, 0.0], [0.0, 11.948, 0.0], [0.0, 0.0, 8.564]], "fractional_positions": {"Al": "0.0000 0.0173 0.9699; 0.1536 0.2456 0.9698; 0.9982 0.1690 0.2314; 0.1589 0.4105 0.2366; 0.0003 0.0070 0.4700; 0.1615 0.2489 0.4700; 0.9981 0.1690 0.7084; 0.1589 0.4105 0.7032; 0.0027 0.6662 0.2392; 0.1633 0.9269 0.2389; 0.9954 0.4973 0.4699; 0.1676 0.7548 0.4699; 0.0027 0.6662 0.7005; 0.1633 0.9268 0.7009; 0.3287 0.1740 0.2374; 0.5022 0.4198 0.2384; 0.3356 0.0036 0.4699; 0.5008 0.2512 0.4698; 0.3288 0.1739 0.7023; 0.5021 0.4198 0.7014; 0.3313 0.6649 0.2386; 0.5011 0.9131 0.2367; 0.3283 0.4971 0.4698; 0.5033 0.7453 0.4698; 0.3312 0.6649 0.7012; 0.5009 0.9131 0.7031; 0.8378 0.2470 0.9699; 0.6717 0.1678 0.2371; 0.8265 0.4096 0.2362; 0.6680 0.9993 0.4698; 0.8351 0.2479 0.4699; 0.6716 0.1678 0.7027; 0.8265 0.4095 0.7036; 0.6724 0.4882 0.9698; 0.6743 0.6578 0.2392; 0.8415 0.9213 0.2384; 0.6681 0.4958 0.4700; 0.8364 0.7514 0.4698; 0.6743 0.6579 0.7005; 0.8414 0.9212 0.7015", "Y": "0.9836 0.4928 0.9699; 0.1673 0.7664 0.9699; 0.3330 0.0115 0.9700; 0.5060 0.2546 0.9700; 0.3241 0.4884 0.9699; 0.5107 0.7319 0.9699; 0.6742 0.0002 0.9698; 0.8362 0.7550 0.9699", "N": "0.0005 0.0071 0.2340; 0.1615 0.2483 0.2332; 0.9981 0.1691 0.4703; 0.1612 0.4132 0.4700; 0.0004 0.0070 0.7064; 0.1615 0.2483 0.7071; 0.9959 0.1721 0.9701; 0.1503 0.3943 0.9704; 0.9937 0.4978 0.2407; 0.1674 0.7563 0.2417; 0.0027 0.6658 0.4700; 0.1653 0.9236 0.4701; 0.9937 0.4978 0.6995; 0.1673 0.7561 0.6985; 0.0060 0.6659 0.9704; 0.1487 0.9435 0.9703; 0.3355 0.0045 0.2411; 0.5016 0.2515 0.2403; 0.3310 0.1718 0.4701; 0.4994 0.4183 0.4700; 0.3355 0.0044 0.6991; 0.5017 0.2515 0.6999; 0.3135 0.1881 0.9702; 0.5155 0.4294 0.9704; 0.3281 0.4965 0.2411; 0.5045 0.7434 0.2414; 0.3319 0.6655 0.4700; 0.5007 0.9139 0.4699; 0.3281 0.4965 0.6992; 0.5044 0.7435 0.6988; 0.3279 0.6622 0.9705; 0.4990 0.9074 0.9705; 0.6688 0.9993 0.2409; 0.8347 0.2479 0.2316; 0.6687 0.1671 0.4700; 0.8305 0.4111 0.4702; 0.6688 0.9993 0.6992; 0.8345 0.2478 0.7088; 0.6878 0.1736 0.9705; 0.8104 0.3965 0.9702; 0.6680 0.4953 0.2358; 0.8364 0.7519 0.2412; 0.6728 0.6615 0.4700; 0.8384 0.9193 0.4699; 0.6679 0.4953 0.7046; 0.8364 0.7519 0.6990; 0.6859 0.6360 0.9703; 0.8599 0.9318 0.9705"}}, "run_times": ["one route's r²SCAN+rVV10 relaxations and elastic bands in our DFT code, with starts and steps from PET-MAD (96 atoms): 850 s on 8 vCPUs (Intel Xeon).", "a search for paths with PET-MAD, and its r²SCAN+rVV10 saddles in our DFT code, 2 runs (96 atoms): 2,843 to 6,032 s each on 16 vCPUs (AMD EPYC).", "r²SCAN+rVV10 single points in our DFT code, with a search for lower electronic states and Bader charges (96 atoms): 466 s on 8 vCPUs (AMD EPYC).", "the phases, bands and saddle relaxed again in r²SCAN, in our DFT code, with steps from PET-MAD (96 atoms): 224 s on 8 vCPUs (AMD EPYC).", "r²SCAN single points in our DFT code, with a search for lower electronic states (96 atoms): 309 s on 8 vCPUs (Intel Xeon).", "the phases, bands and saddle relaxed again in PBEsol, in our DFT code, with steps from PET-MAD (96 atoms): 367 s on 8 vCPUs (AMD EPYC).", "PBEsol single points in our DFT code, with a search for lower electronic states (96 atoms): 74 s on 8 vCPUs (AMD EPYC).", "the phases, bands and saddle relaxed again in LDA, in our DFT code, with steps from PET-MAD (96 atoms): 353 s on 8 vCPUs (AMD EPYC).", "LDA single points in our DFT code, with a search for lower electronic states (96 atoms): 66 s on 8 vCPUs (AMD EPYC).", "HSE06 single points in our DFT code, with a search for lower electronic states (96 atoms): 32 s on one H100.", "r²SCAN+rVV10 single points in our DFT code, with a search for lower electronic states and Berry phases (96 atoms): 396 s on 8 vCPUs (Intel Xeon).", "r²SCAN single points in our DFT code, with a search for lower electronic states and Berry phases (96 atoms): 382 s on 8 vCPUs (AMD EPYC).", "PBEsol single points in our DFT code, with a search for lower electronic states and Berry phases (96 atoms): 73 s on 8 vCPUs (AMD EPYC).", "LDA single points in our DFT code, with a search for lower electronic states and Berry phases (96 atoms): 90 s on 8 vCPUs (AMD EPYC)."]}